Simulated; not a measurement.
{"formula": "Fe7Al4Ge6", "space_group": "Im-3m", "property": "Bader charges", "method": {"name": "r²SCAN, with Bader's analysis of the density", "program": "our DFT code", "known_error": "In our tests on over 100 crystals, our DFT code's and VASP's mean charges of an element differed by 0.01 e in the median, and by about 0.3 e at most, in perchlorates, where our DFT code's match a calculation with all the electrons."}, "notes": ["A Bader charge is not an oxidation state: in a salt it's usually smaller, and in an alloy it also counts how the atoms share the space.", "Our own script averages the atoms' charges, and gives any maximum of the density on a bond between two like atoms of a non-metal or metalloid to those atoms.", "Electrons between the atoms, as in an electride, count as an atom's unless the density has a maximum there.", "The remaining notes are on the crystal's structure and ground state.", "r²SCAN puts the magnetic metals Cr, Fe and Co too low in energy beside many of their compounds, so one that has been made can seem unstable, most of all where that element is among its competing phases.", "r²SCAN can give a metal moments that are too large, or that the real one lacks, and can choose the wrong order."], "values": {"mean_charges_e": {"Fe": -0.17, "Al": 1.39, "Ge": -0.74}, "mean_basin_volumes_Å3": {"Fe": 12.7, "Al": 8.9, "Ge": 17.3}}, "structure": {"cell": {"a": 7.698}, "sites": [["Fe", "2a", 0, 0, 0], ["Fe", "12d", 0.25, 0, 0.5], ["Al", "8c", 0.25, 0.25, 0.25], ["Ge", "12e", 0.3031, 0, 0]], "relaxed_in": "r²SCAN", "starting_structure": "a calculated one from the Alexandria database"}, "ground_state": {"method": "r²SCAN", "program": "our DFT code", "energy_above_hull_meV_per_atom": 149, "magnetic_order": "ferrimagnetic"}, "run_times": {"this_property": ["Our DFT code, r²SCAN single point with Bader charges (17 atoms, 8×8×8 k-mesh, spin-polarised): 34 s on 16 vCPUs (AMD EPYC)."]}}